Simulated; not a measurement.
{"formula": "Ca2InAlO5", "space_group": "Cmc2_1", "property": "Bader charges", "method": {"name": "r²SCAN, with Bader's analysis of the density", "program": "our DFT code", "known_error": "In our tests on over 100 crystals, our DFT code's and VASP's mean charges of an element differed by 0.01 e in the median, and by about 0.3 e at most, in perchlorates, where our DFT code's match a calculation with all the electrons."}, "notes": ["Sites are numbered by element in the order of the structure's list, and are given only where an element's atoms differ by 0.05 e or more.", "A Bader charge is not an oxidation state: in a salt it's usually smaller, and in an alloy it also counts how the atoms share the space.", "Our own script averages the atoms' charges, and gives any maximum of the density on a bond between two like atoms of a non-metal or metalloid to those atoms.", "The remaining notes are on the crystal's structure and ground state.", "The gap in r²SCAN is typically 20 to 30% too narrow, by our tests."], "structure": {"cell": {"a": 3.238, "b": 12.924, "c": 10.395}, "sites": [["Ca", "4a", 0, 0.094, 0], ["Ca", "4a", 0, 0.1472, 0.372], ["In", "4a", 0, 0.2156, 0.6545], ["Al", "4a", 0, 0.4749, 0.2334], ["O", "4a", 0, 0.0447, 0.6563], ["O", "4a", 0, 0.2748, 0.0123], ["O", "4a", 0, 0.3232, 0.2845], ["O", "4a", 0, 0.3802, 0.6815], ["O", "4a", 0, 0.49, 0.8981]], "relaxed_in": "r²SCAN", "starting_structure": "a calculated one from the Alexandria database"}, "values": {"mean_charges_e": {"Ca": 1.58, "In": 1.88, "Al": 2.56, "O": -1.52}, "charges_of_unlike_sites_e": {"O1": -1.63, "O2": -1.39, "O3": -1.46, "O4": -1.53, "O5": -1.59}, "mean_basin_volumes_Å3": {"Ca": 11.6, "In": 11.6, "Al": 3.4, "O": 14.1}}, "ground_state": {"method": "r²SCAN", "program": "our DFT code", "energy_above_hull_meV_per_atom": 56, "magnetic_order": "none"}, "run_times": {"this_property": ["Our DFT code, r²SCAN single point with Bader charges (18 atoms, 180 k-points): 36 s on 4 vCPUs (AMD EPYC)."]}}